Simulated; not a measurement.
{"formula": "C22H28Cd3N2O14P2", "space_group": "P-1", "property": "electric field gradients and quadrupole couplings", "method": {"name": "r²SCAN+rVV10", "program": "dft", "known_error": "In our tests on 74 crystals, 83 quadrupole couplings of various elements lay typically 10% from the measured ones, and within 25% four times in five, though small ones can be far off."}, "notes": ["The gradients are for atoms at rest. Vzz is the tensor's principal value of largest size. A coupling is the size of eQVzz/h, for the isotope's tabulated quadrupole moment Q (Stone, IAEA, INDC(NDS)-0833, 2021). A site's number counts its element's sites in the structure's order.", "Our tests had no ²H, and no ¹⁴N in a molecule. Where water or a CH₃, NH₃ or NH₄ group turns, a measured coupling is an average, and can be far smaller.", "The remaining notes are on the crystal's structure and ground state.", "The gap in r²SCAN+rVV10 is typically 20 to 30% too narrow, by our tests."], "caution": "Some of these results are doubtful; see the notes after them.", "structure": {"cell": {"a": 7.693, "b": 9.166, "c": 9.537, "alpha": 104.72, "beta": 92.96, "gamma": 102.59}, "sites": [["N", "2i", 0.4189, 0.6051, 0.2276], ["H", "2i", 0.0102, 0.376, 0.8441], ["H", "2i", 0.0368, 0.573, 0.3966], ["H", "2i", 0.0933, 0.4731, 0.0761], ["H", "2i", 0.0621, 0.8839, 0.6985], ["H", "2i", 0.201, 0.3798, 0.4293], ["H", "2i", 0.2945, 0.9385, 0.5367], ["H", "2i", 0.2184, 0.3236, 0.2397], ["H", "2i", 0.2815, 0.7768, 0.3025], ["H", "2i", 0.2957, 0.7308, 0.1122], ["H", "2i", 0.3039, 0.3621, 0.7413], ["H", "2i", 0.3839, 0.1971, 0.6581], ["H", "2i", 0.3987, 0.6405, 0.4519], ["H", "2i", 0.4133, 0.5074, 0.1384], ["H", "2i", 0.5047, 0.4904, 0.3709], ["Cd", "1a", 0, 0, 0], ["Cd", "2i", 0.4463, 0.8332, 0.8379], ["C", "2i", 0.0352, 0.9345, 0.6114], ["C", "2i", 0.0564, 0.4874, 0.299], ["C", "2i", 0.0937, 0.5646, 0.1753], ["C", "2i", 0.1171, 0.6376, 0.7499], ["C", "2i", 0.1303, 0.0306, 0.4082], ["C", "2i", 0.165, 0.9644, 0.5202], ["C", "2i", 0.2152, 0.4216, 0.3319], ["C", "2i", 0.272, 0.682, 0.2042], ["C", "2i", 0.2733, 0.0712, 0.3155], ["C", "2i", 0.392, 0.5418, 0.3574], ["C", "2i", 0.3984, 0.2926, 0.7566], ["P", "2i", 0.3502, 0.2172, 0.9145], ["O", "2i", 0.1253, 0.7565, 0.8557], ["O", "2i", 0.1472, 0.1772, 0.9077], ["O", "2i", 0.233, 0.0656, 0.1827], ["O", "2i", 0.2532, 0.6166, 0.6859], ["O", "2i", 0.4336, 0.1152, 0.3727], ["O", "2i", 0.4336, 0.0785, 0.9039], ["O", "2i", 0.4499, 0.343, 0.0502]], "relaxed_in": "r²SCAN+rVV10", "starting_structure": "a measured one from the Crystallography Open Database"}, "values": {"sites": {"N": {"Vzz_1e21_V_per_m2": -3.47, "asymmetry": 0.34, "Vzz_axis": "towards a neighbouring H", "isotope": "14N", "quadrupole_coupling_size_MHz": 1.71, "highest_NQR_line_MHz": 1.43}, "H1": {"Vzz_1e21_V_per_m2": 2.64, "asymmetry": 0.02, "isotope": "2H", "quadrupole_coupling_size_MHz": 0.183, "highest_NQR_line_MHz": 0.138}, "H2": {"Vzz_1e21_V_per_m2": 2.68, "asymmetry": 0.01, "isotope": "2H", "quadrupole_coupling_size_MHz": 0.185, "highest_NQR_line_MHz": 0.14}, "H3": {"Vzz_1e21_V_per_m2": 2.67, "asymmetry": 0.02, "isotope": "2H", "quadrupole_coupling_size_MHz": 0.185, "highest_NQR_line_MHz": 0.14}, "H4": {"Vzz_1e21_V_per_m2": 2.82, "asymmetry": 0.05, "isotope": "2H", "quadrupole_coupling_size_MHz": 0.195, "highest_NQR_line_MHz": 0.149}, "H5": {"Vzz_1e21_V_per_m2": 2.74, "asymmetry": 0.04, "isotope": "2H", "quadrupole_coupling_size_MHz": 0.189, "highest_NQR_line_MHz": 0.144}, "H6": {"Vzz_1e21_V_per_m2": 2.73, "asymmetry": 0.04, "isotope": "2H", "quadrupole_coupling_size_MHz": 0.189, "highest_NQR_line_MHz": 0.144}, "H7": {"Vzz_1e21_V_per_m2": 2.66, "asymmetry": 0.02, "isotope": "2H", "quadrupole_coupling_size_MHz": 0.184, "highest_NQR_line_MHz": 0.139}, "H8": {"Vzz_1e21_V_per_m2": 2.7, "asymmetry": 0.07, "isotope": "2H", "quadrupole_coupling_size_MHz": 0.186, "highest_NQR_line_MHz": 0.143}, "H9": {"Vzz_1e21_V_per_m2": 2.68, "asymmetry": 0.08, "isotope": "2H", "quadrupole_coupling_size_MHz": 0.185, "highest_NQR_line_MHz": 0.143}, "H10": {"Vzz_1e21_V_per_m2": 2.67, "asymmetry": 0.08, "isotope": "2H", "quadrupole_coupling_size_MHz": 0.184, "highest_NQR_line_MHz": 0.142}, "H11": {"Vzz_1e21_V_per_m2": 2.68, "asymmetry": 0.08, "isotope": "2H", "quadrupole_coupling_size_MHz": 0.185, "highest_NQR_line_MHz": 0.143}, "H12": {"Vzz_1e21_V_per_m2": 2.59, "asymmetry": 0.07, "isotope": "2H", "quadrupole_coupling_size_MHz": 0.179, "highest_NQR_line_MHz": 0.138}, "H13": {"Vzz_1e21_V_per_m2": 1.9, "asymmetry": 0.05, "isotope": "2H", "quadrupole_coupling_size_MHz": 0.131, "highest_NQR_line_MHz": 0.1}, "H14": {"Vzz_1e21_V_per_m2": 2.62, "asymmetry": 0.07, "isotope": "2H", "quadrupole_coupling_size_MHz": 0.181, "highest_NQR_line_MHz": 0.139}, "Cd1": {"Vzz_1e21_V_per_m2": 19.6, "asymmetry": 0.72}, "Cd2": {"Vzz_1e21_V_per_m2": -6.18, "asymmetry": 0.28}, "C1": {"Vzz_1e21_V_per_m2": 3.29, "asymmetry": 0.11}, "C2": {"Vzz_1e21_V_per_m2": -0.62, "asymmetry": 0.76}, "C3": {"Vzz_1e21_V_per_m2": 0.96, "asymmetry": 0.9}, "C4": {"Vzz_1e21_V_per_m2": 4.06, "asymmetry": 0.42}, "C5": {"Vzz_1e21_V_per_m2": 2.51, "asymmetry": 0.52}, "C6": {"Vzz_1e21_V_per_m2": 3.14, "asymmetry": 0.1}, "C7": {"Vzz_1e21_V_per_m2": -1.02, "asymmetry": 0.84}, "C8": {"Vzz_1e21_V_per_m2": 3.73, "asymmetry": 0.2}, "C9": {"Vzz_1e21_V_per_m2": 3.72, "asymmetry": 0.42}, "C10": {"Vzz_1e21_V_per_m2": 3.85, "asymmetry": 0.2}, "C11": {"Vzz_1e21_V_per_m2": 3.67, "asymmetry": 0.04}, "P": {"Vzz_1e21_V_per_m2": -1.41, "asymmetry": 0.13}, "O1": {"Vzz_1e21_V_per_m2": -11.1, "asymmetry": 0.82, "isotope": "17O", "quadrupole_coupling_size_MHz": 6.89, "highest_NQR_line_MHz": 1.88}, "O2": {"Vzz_1e21_V_per_m2": 8.09, "asymmetry": 0.51, "isotope": "17O", "quadrupole_coupling_size_MHz": 5.01, "highest_NQR_line_MHz": 1.44}, "O3": {"Vzz_1e21_V_per_m2": 10.7, "asymmetry": 0.9, "isotope": "17O", "quadrupole_coupling_size_MHz": 6.6, "highest_NQR_line_MHz": 1.77}, "O4": {"Vzz_1e21_V_per_m2": -10.8, "asymmetry": 0.66, "isotope": "17O", "quadrupole_coupling_size_MHz": 6.71, "highest_NQR_line_MHz": 1.88}, "O5": {"Vzz_1e21_V_per_m2": -11.3, "asymmetry": 0.58, "isotope": "17O", "quadrupole_coupling_size_MHz": 7.02, "highest_NQR_line_MHz": 1.99}, "O6": {"Vzz_1e21_V_per_m2": 8.62, "asymmetry": 0.31, "isotope": "17O", "quadrupole_coupling_size_MHz": 5.33, "highest_NQR_line_MHz": 1.57}, "O7": {"Vzz_1e21_V_per_m2": 7.18, "asymmetry": 0.53, "isotope": "17O", "quadrupole_coupling_size_MHz": 4.45, "highest_NQR_line_MHz": 1.27}}}, "ground_state": {"method": "r²SCAN+rVV10", "program": "dft", "energy_above_hull_meV_per_atom": 142, "magnetic_order": "none"}, "notes_on_the_results": {"notes": ["By Löwdin's projections, N's p orbital along the axis of Vzz holds 1.39 electrons, and the two across it 1.22 each on average. These counts move charge from anions to cations, so they compare only between sites with like neighbours, and to about 0.03 electron. In our tests an imbalance of under 0.2 electron followed the gradient poorly.", "Where the asymmetry is near 1, Vzz's sign and axis say little."]}, "run_times": {"this_property": ["r²SCAN+rVV10 single point with electric field gradients (71 atoms, 72 k-points): 43 s on 16 vCPUs (Intel Xeon).", "r²SCAN+rVV10 single point (71 atoms, 72 k-points): 1.9 min on 16 vCPUs (Intel Xeon).", "Together these used 42 vCPU-minutes."]}}